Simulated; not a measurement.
{"formula": "V6NiAs", "space_group": "Pm-3", "property": "relaxed structure and formation energy", "method": {"name": "r²SCAN", "program": "dft", "known_error": "On magnetic metals in our tests, it missed measured formation enthalpies by 0.08 eV per atom and volumes by 2% on average. Its competing phases and elements may have used any of our builds. Put on one zero, their energies agreed within 0.13 meV per atom in nine of ten, but about one magnetic run in fifty ended in another state."}, "notes": ["A learned potential took the relaxation's first steps, and DFT finished it. No distortion of lower symmetry was looked for, except any that an order of spins or orbitals brings, so the crystal may be unstable against one.", "The hull is built from a list of measured and predicted phases of these elements, in the same method. Most of those were relaxed by a learned potential and then loosely by DFT, which in a few left the potential's cell as it was.", "In our tests the cohesive energies of 22 transition metals missed by 0.4 eV per atom on average, and a compound carries its elements' errors in proportion.", "The states at the Fermi level are averaged over about 0.1 eV.", "The formation energy is relative to bcc V, ferromagnetic fcc Ni and black As (not its usual form).", "Our list of phases has no other structure of this formula, so none was compared."], "caution": "Some of these results are doubtful; see the notes after them.", "structure": {"cell": {"a": 4.686}, "sites": [["V", "6f", 0.2463, 0, 0.5], ["Ni", "1a", 0, 0, 0], ["As", "1b", 0.5, 0.5, 0.5]], "relaxed_in": "r²SCAN", "before_relaxation": {"source": "a calculated one from the Open Quantum Materials Database", "space_group": "Pm-3", "cell": {"a": 4.691}, "sites": [["V", "6f", 0.2462, 0, 0.5], ["Ni", "1a", 0, 0, 0], ["As", "1b", 0.5, 0.5, 0.5]]}}, "values": {"formation_energy_eV_per_atom": -0.298, "energy_above_hull_meV_per_atom": 50, "cohesive_energy_eV_per_atom": 4.74, "band_gap_eV": 0.0, "states_at_fermi_level_per_eV_per_atom": 0.83, "unenhanced_sommerfeld_coefficient_mJ_per_K2_per_mol_of_atoms": 1.97, "density_g_per_cm3": 7.09, "volume_Å3_per_atom": 12.86, "magnetic_order": "ferromagnetic", "kind_of_order_is_decided_in_this_method": true, "net_moment_μB_per_formula_unit": 3.27, "dimensions_of_bonding": 3, "is_polar": false, "nearest_neighbours_Å": {"V–V": 2.31, "V–Ni": 2.61, "V–As": 2.63}, "neighbours": {"V": "10 V (1 at 2.31, 1 at 2.38 and 8 at 2.87 Å), 2 Ni at 2.61 Å and 2 As at 2.63 Å", "Ni": "12 V at 2.61 Å [icosahedron]", "As": "12 V at 2.63 Å [AsV₁₂ icosahedron]"}, "lowest_mixture_of_other_formulas": [{"formula": "V3As", "space_group": "Pm-3n", "share_of_atoms": 0.5, "formation_energy_eV_per_atom": -0.527, "structure_is_from": "the Materials Project"}, {"formula": "V3Ni", "space_group": "Pm-3n", "share_of_atoms": 0.5, "formation_energy_eV_per_atom": -0.17, "structure_is_from": "the Materials Project"}], "energy_above_that_mixture_meV_per_atom": 50}, "notes_on_the_results": {"notes": ["DFT often gives a metal weak moments that the real one lacks, so this one's may not be real."]}, "run_times": {"relaxation_and_ground_state": ["The learned potential PET-OMat, first guess at the structure, which DFT may not use (8 atoms): 11 s on 4 vCPUs (AMD EPYC).", "r²SCAN single point, 9 runs (8 atoms): from 7 s (432 k-points, light settings) to 28 s (432 k-points, spin-polarised, light settings) on 4 vCPUs (AMD EPYC), summing to 2.6 min.", "r²SCAN single point, 5 runs (16 atoms, spin-polarised): from 11 s (216 k-points, light settings) to 29 s (432 k-points) on 16 vCPUs (AMD EPYC), summing to 80 s.", "r²SCAN relaxation, 2 runs (spin-polarised): 8 s (8 atoms, 432 k-points, 4 steps) and 32 s (16 atoms, 180 k-points, 6 steps) on 16 vCPUs (AMD EPYC).", "r²SCAN single point with band energies (8 atoms, 864 k-points, bands at 121 k-points, spin-polarised): 10 s on 16 vCPUs (AMD EPYC).", "Together these used 46 vCPU-minutes."]}}